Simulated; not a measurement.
{"formula": "Ba4Sr4Ca5", "space_group": "I4/m", "property": "orbital make-up of the electronic states", "method": {"name": "r²SCAN, with Löwdin's projections of the states", "program": "our DFT code", "known_error": "In our tests on 61 crystals, our DFT code and VASP agreed within 0.05 eV on a centre and 1 point on a share nine times in ten, but another choice of orbitals often changes a share by 10 to 60% of itself, and typically moves a centre by 0.1 eV, or by 0.3 for an early metal's d and 0.7 for a metal's p."}, "notes": ["Our DFT code projects the states on free atoms' orbitals, made orthogonal by Löwdin's method, and our own script averages over energy, so counts and shares are approximate."], "caution": "Some of these results are doubtful; see the notes after them.", "structure": {"cell": {"a": 17.603, "c": 4.545}, "sites": [["Ba", "8h", 0.1479, 0.2329, 0], ["Sr", "8h", 0.0568, 0.633, 0], ["Ca", "2a", 0, 0, 0], ["Ca", "8h", 0.3268, 0.4587, 0]], "relaxed_in": "r²SCAN", "starting_structure": "a calculated one from the Alexandria database"}, "values": {"filled_shells": null, "shares_at_the_fermi_level_percent": null}, "ground_state": {"method": "r²SCAN", "program": "our DFT code", "energy_above_hull_meV_per_atom": 17, "magnetic_order": "ferromagnetic"}, "notes_on_the_results": {"notes": ["A run for this analysis departs from the ground state's: a moment differs by 0.77 μB. So one of the two isn't converged, or they are in different states. For that reason its figures, which follow, don't count as the crystal's values. Filled states per atom, of the shells that this analysis covers, with their centre, and in brackets their mean energies around the 10% and the 90% mark: Ba 5p, 6.0 electrons at −14.51 eV (−14.65 to −14.40). Energies are from the Fermi level, and states are counted down to −17 eV. A shell may have gaps between its marks, and a little weight in a distant band can pull either one far out.", "A run for this analysis departs from the ground state's: a moment differs by 0.77 μB. So one of the two isn't converged, or they are in different states. For that reason its figures, which follow, don't count as the crystal's values. States at the Fermi level, per eV and per atom of each element: Ba 5d 0.683, Sr 4d 0.678 and Ca 3d 0.359. So the states there are 30% Ba 5d, 29% Sr 4d, 19% Ca 3d and 22% in other orbitals. The d shells of Ba, Sr and Ca are wide enough to take in part of their neighbours' states, so their shares can be too high. All the states, of both spins, per eV and atom: 0.709 at the Fermi level. Below it they average 1.027 over 0.3 eV and 0.911 over 1.5 eV, and above it 0.852 and 1.584. Within 1.5 eV of the Fermi level, and averaged over about 0.1 eV, that density is highest (2.17) at the upper end of that range. It is lowest (0.59) at the lower end of that range.", "The remaining notes are on the crystal's structure and ground state.", "The crystal's relaxation moved far from the starting structure.", "DFT often gives a metal weak moments that the real one lacks, so this one's may not be real."]}, "run_times": {"this_property": ["Our DFT code, r²SCAN single point with density of states, 4 runs (13 atoms, 15×15×15 k-mesh for the density of states, spin-polarised): from 43 min (8×8×8 k-mesh) to 67 min (12×12×12 k-mesh) on 32 vCPUs, summing to 3.8 h.", "Of these, the runs added for the analysis of the shells (methods run: r²SCAN) used 65 vCPU-hours.", "Of these, the runs added for the analysis of the Fermi level (methods run: r²SCAN) used 56 vCPU-hours.", "A calculation may also rest on runs that weren't added for it."]}}